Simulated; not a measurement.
{"formula": "Ba3NiON2", "space_group": "P4/mmm", "property": "effective masses", "method": {"name": "r²SCAN without spin–orbit coupling or phonons, as the bare bands' conductivity masses, averaged over each edge's carriers at 300 K", "program": "The DFT code and BoltzTraP2 26.3.1", "known_error": "We have no test on magnets or on bands as narrow as its holes', whose masses depend strongly on the functional, and whose real carriers often hop as small polarons."}, "notes": ["A carrier's mass is the harmonic mean over directions.", "The distance to the next band is the least at one k-point, among the states within 0.1 eV of the edge.", "The masses are averaged over magnetic domains.", "The moments are held in their order, which a real crystal may have lost at 300 K. Another order, even of nearly the same energy, can halve or double a heavy mass.", "Values are capped at 50 mₑ. A heavier mass is only rough, and the interpolation's noise can make it far too light.", "The remaining notes are on the crystal's structure and ground state.", "r²SCAN can choose the wrong magnetic order, or give one to a crystal that really has none."], "caution": "Some of these results are doubtful; see the notes after them.", "structure": {"cell": {"a": 4.041, "c": 9.165}, "sites": [["Ba", "1a", 0, 0, 0], ["Ba", "2h", 0.5, 0.5, 0.2937], ["Ni", "1b", 0, 0, 0.5], ["O", "1c", 0.5, 0.5, 0], ["N", "2g", 0, 0, 0.3103]], "relaxed_in": "r²SCAN", "starting_structure": "a calculated one, made by putting other elements into a structure from the Materials Project or the Crystallography Open Database and relaxing it with the learned potential PET-OMat"}, "values": {"electron_mass_mₑ": 0.69, "electron_masses_by_direction_mₑ": {"in the ab plane": 0.64, "along c": 0.81}, "electron_density_of_states_mass_mₑ": 1.0, "effective_density_of_conduction_states_at_300_K_per_cm3": 2.6e+19, "distance_to_the_next_conduction_band_of_its_spin_eV": 0.0, "hole_mass_mₑ": 16, "hole_masses_by_direction_mₑ": {"in the ab plane": 12, "along c": "over 50"}, "hole_density_of_states_mass_mₑ": 15, "effective_density_of_valence_states_at_300_K_per_cm3": 1.4e+21, "distance_to_the_next_valence_band_of_its_spin_eV": 0.0}, "ground_state": {"method": "r²SCAN", "program": "dft", "energy_above_hull_meV_per_atom": 4, "magnetic_order": "antiferromagnetic", "kind_of_order_is_decided_in_this_method": false}, "notes_on_the_results": {"notes": ["Holes: 11.6 mₑ in the ab plane and 88 along c, with a harmonic mean of 16.4. Their density-of-states mass, with all bands and valleys, is 14.8 mₑ. At the edge's own wavevector, the next band of its spin lies 0.17 eV lower. Among the states within 0.1 eV of the edge, that vertical distance falls to zero.", "The gap of these bands, 1.06 eV, is well under HSE06's, 1.96, but HSE06 can overstate the gaps of such compounds, so either may be the nearer.", "The magnetic cell is twice as large as the crystal's primitive cell. That folds the bands, so the next band can be the same one, brought from another wavevector.", "The remaining notes are on the crystal's structure and ground state.", "The magnetic order is undecided, since the states that were compared may fill their orbitals differently.", "Without a U, the gap in r²SCAN of a compound with moments on an open d shell can be several times too narrow."]}, "run_times": {"this_property": ["r²SCAN single point with band energies, 6 runs (14 atoms, 120 k-points, spin-polarised): from 11 s (bands at 42 k-points) to 52 s (bands at 320 k-points) on 16 vCPUs (AMD EPYC), summing to 3.1 min.", "BoltzTraP2, band interpolation and Boltzmann transport (14 atoms, 12 bands, 474 irreducible k-points): 30 s on 4 vCPUs (Intel Xeon).", "Together these used 52 vCPU-minutes."]}}